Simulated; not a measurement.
{"formula": "Zr4TiZn5", "space_group": "P4/mmm", "property": "magnetic moments under pressure", "method": {"name": "r²SCAN, from cells of slightly less and more volume with the shape and atoms relaxed, at 0 K", "program": "dft", "known_error": "In our tests of r²SCAN on three strongly magnetic metals, the net moment's fall with pressure was within 12% of the measured one in two of them, but three times too small in YFe₂, and in 29 crystals whose d ln m/d ln V was 1 or more, another meta-GGA found no magnetic order in half, and typically differed by a factor of two in the rest."}, "caution": "The crystal's structure or ground state is in some doubt; see the notes after the results.", "values": {"log_moment_slope_with_log_volume": 11.7, "hydrostatic_bulk_modulus_GPa": 113}, "structure": {"cell": {"a": 3.282, "c": 16.464}, "sites": [["Zr", "2g", 0, 0, 0.1923], ["Zr", "2g", 0, 0, 0.3974], ["Ti", "1a", 0, 0, 0], ["Zn", "1d", 0.5, 0.5, 0.5], ["Zn", "2h", 0.5, 0.5, 0.0869], ["Zn", "2h", 0.5, 0.5, 0.2948]], "relaxed_in": "r²SCAN", "starting_structure": "a calculated one from the Alexandria database"}, "ground_state": {"method": "r²SCAN", "program": "dft", "energy_above_hull_meV_per_atom": 11, "magnetic_order": "antiferromagnetic", "kind_of_order_is_decided_in_this_method": false}, "notes_on_the_results": {"notes": ["With 2% less and more volume (steps of 0.02 in ln V), and the shape and atoms relaxed, in the same magnetic order, the pressure changes by +2.36 and −2.17 GPa, which is a bulk modulus of 113 GPa. Each 1% of volume changes a by 0.35% and c by 0.30%.", "The integral of the spin density's size, which is 0.07 μB per atom, changes by −25.61% when squeezed and by +21.30% when stretched, so d ln m/d ln V is 11.73.", "The remaining notes are on the crystal's structure and ground state.", "The magnetic order is undecided, since the lowest states are too close to rank with confidence. Only some starts reach its moments, and DFT often gives such a metal moments that the real one lacks, so this one's may not be real."]}, "run_times": {"this_property": ["r²SCAN relaxation in a fixed cell, 10 runs (20 atoms, 264 k-points, spin-polarised): from 33 s (1 step) to 1.8 min (3 steps) on 16 vCPUs, summing to 9.3 min."]}}